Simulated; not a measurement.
{"formula": "Ni4GaSi", "space_group": "Pmc2_1", "property": "electric field gradients and quadrupole couplings", "method": {"name": "r²SCAN", "program": "our DFT code", "known_error": "In our tests on 74 crystals, 83 quadrupole couplings of various elements lay typically 10% from the measured ones, and within 25% four times in five, though small ones can be far off."}, "notes": ["The gradients are for atoms at rest. Vzz is the tensor's principal value of largest size. A coupling is the size of eQVzz/h, for the isotope's tabulated quadrupole moment Q (Stone, IAEA, INDC(NDS)-0833, 2021). A site's number counts its element's sites in the structure's order.", "The gradient at Ni1, Ni2, Ni3 and Ni4 is less sure than the known error says. In our repeats of gradients over 0.3 × 10²¹ V/m² that passed our other checks, our DFT code's and VASP's sizes differed by over a quarter at 17 of 48 sites of Ni and 12 of 44 of Ir, against 4% of all others."], "caution": "Some of these results are doubtful; see the notes after them.", "values": {"sites": {"Ni1": {"Vzz_1e21_V_per_m2": 3.11, "asymmetry": 0.9, "isotope": "61Ni", "quadrupole_coupling_size_MHz": 12.2, "highest_NQR_line_MHz": 6.88}, "Ni2": {"Vzz_1e21_V_per_m2": -2.08, "asymmetry": 0.21, "isotope": "61Ni", "quadrupole_coupling_size_MHz": 8.16, "highest_NQR_line_MHz": 4.11}, "Ni3": {"Vzz_1e21_V_per_m2": 2.79, "asymmetry": 0.77, "isotope": "61Ni", "quadrupole_coupling_size_MHz": 10.9, "highest_NQR_line_MHz": 5.98}, "Ni4": {"Vzz_1e21_V_per_m2": -2.14, "asymmetry": 0.23, "isotope": "61Ni", "quadrupole_coupling_size_MHz": 8.39, "highest_NQR_line_MHz": 4.23}, "Ga": {"Vzz_1e21_V_per_m2": 4.6, "asymmetry": 0.09, "Vzz_axis": "at 37° to its shortest bond (to Ni)", "isotope": "69Ga", "quadrupole_coupling_size_MHz": 19.0, "highest_NQR_line_MHz": 9.51}, "Si": {"Vzz_1e21_V_per_m2": 3.03, "asymmetry": 0.04}}}, "structure": {"cell": {"a": 3.726, "b": 7.174, "c": 4.945}, "sites": [["Ni", "2a", 0, 0.0361, 0], ["Ni", "2a", 0, 0.3029, 0.3729], ["Ni", "2b", 0.5, 0.1754, 0.7039], ["Ni", "2b", 0.5, 0.4655, 0.1107], ["Ga", "2a", 0, 0.3617, 0.8474], ["Si", "2b", 0.5, 0.1435, 0.24]], "relaxed_in": "r²SCAN", "starting_structure": "a guess, made by putting other elements into another crystal's structure, and relaxing or resizing it with learned potentials"}, "ground_state": {"method": "r²SCAN", "program": "our DFT code", "energy_above_hull_meV_per_atom": 0, "magnetic_order": "none"}, "notes_on_the_results": {"notes": ["Among the atoms of Ga, Vzz lies along 2 different directions.", "By Löwdin's projections, Ga's p orbital along the axis of Vzz holds 0.82 electrons, and the two across it 0.92 each on average. These counts move charge from anions to cations, so they compare only between sites with like neighbours, and to about 0.03 electron. In our tests an imbalance of under 0.2 electron followed the gradient poorly.", "At Ni1, Ni2, Ni3, Ni4 and Si, a coarser mesh of k-points may change the gradient by up to a quarter, or by 0.04 × 10²¹ V/m² where it is small.", "Where the asymmetry is near 1, Vzz's sign and axis say little."]}, "run_times": {"this_property": ["Our DFT code, r²SCAN single point with electric field gradients (12 atoms, 1,456 k-points): 45 s on 16 vCPUs (AMD EPYC).", "Our DFT code, r²SCAN single point with electric field gradients (12 atoms, 630 k-points): 70 s on 4 vCPUs (AMD EPYC).", "Our DFT code, r²SCAN single point (12 atoms, 630 k-points): 96 s on 4 vCPUs (AMD EPYC).", "Together these used 23 vCPU-minutes."]}}